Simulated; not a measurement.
{"title": "The residual resistivity of NiSi2 (fluorite) with Si on sites of Ni, 5.8 for each 100 of all its sites, which is 17% of its Ni sites", "composition, at.%": {"Ni": 27.5, "Si": 72.5}, "the perfect crystal": "NiSi2 (fluorite), Fm-3m (225)", "series": ["The residual resistivity of NiSi2 (fluorite) with Si on sites of Ni", "The residual resistivity of NiSi2 (fluorite) with defects, about 6 for each 100 of all the crystal's sites", "The residual resistivity of silicides with Si on sites of the other element, about 6 for each 100 of all the crystal's sites"], "method": "The Kubo–Greenwood formula, summed by our own script on the levels and velocities of plane-wave PAW DFT in VASP 6.6.1, in r²SCAN, PBEsol and LDA, all on structures that PBEsol relaxed at 400 eV on 2×2×2 k-points. Each method has one self-consistent run on each cell, on 8 other inequivalent k-points, at 400 eV, with a Gaussian smearing of 0.1 eV and the PBE PAW datasets Si and Ni. These cells have no spin, since PBEsol, begun with parallel moments, had kept none over 0.15 μB by the end of its relaxation, though its iterations can lose weak ones. A periodic cell conducts perfectly by itself, so each one's conductivity, as a mean over directions, was summed with an added scattering rate η of 0.1 to 0.5 eV (a Lorentzian's half width), and fitted to 1/(ρ + aη) + cη. The result is the cells' mean ρ, and the extrapolation is our own. The atoms are at rest, so it leaves out phonons, as well as grain boundaries, surfaces, spin–orbit coupling and localisation beyond the cell.", "structures found by": "Three supercells of different shapes each had 69 Ni and 138 Si sites. In each, 12 random Ni atoms were replaced by Si. Each cell was shaken and relaxed on the learned potential PET-MAD, and PBEsol then relaxed its atoms and its cell. The disorder is frozen in, and wasn't annealed. We didn't calculate whether the crystal would hold so much, or would hold it in this form, so a real film may instead have other defects, clusters or a second phase.", "our tests": "We compared about 680 of our results with about 3 defects for each 100 sites, in PBEsol, with the dilute limit by another method and program, which they needn't match exactly. In hosts with ample carriers, about 530 defects with no spin gave a median of 0.99 times that limit, with four fifths between 0.78 and 1.22 times, and all between 0.3 and 2.5. Another 70 weak scatterers, whose limit is under 5 µΩ·cm, gave 0.8 to 2.3 times, and 34 that were run with spin 0.2 to 1.9. In semimetals and other hosts with few carriers, 46 gave 0.1 to 3.3 times. That leaves out the cases that we call unresolved and ten whose guests lay in another place, and no larger amount was compared. The functionals share these errors, so their spread is no bound on them.", "lab check": "This method narrowly passed its lab check on crystals. r²SCAN (or PBEsol, for three with moments) was off by a factor of 1.32 on average, where our limit for passing is 1.35, against the measured residual resistivities of 21 crystals with 2 to 26% of vacancies or solutes. It gave 0.6 to 1.3 times the measured value, but 3.5 times for one nitride whose perfect crystal is unstable. It put in the right order all ten pairs that differ only in amount, and whose measured values differ by over 20%. None had interstitials or exchanged atoms, and none was of NiAl, TiN, Ru, Mo, Rh or Ir.", "doubts": ["Some of these results are doubtful; see the notes after them."], "results": {"r²SCAN": {"the residual resistivity, in µΩ·cm": 86.5, "the same from each cell alone, µΩ·cm": [95.7, 80.0, 83.6], "the same from η of 0.2 to 0.6 eV, µΩ·cm": 90.3, "the same for the perfect crystal, which should give zero, µΩ·cm": 1.5, "states at the Fermi level, per eV and atom": 0.28, "the perfect crystal's states there": 0.26}, "PBEsol": {"the residual resistivity, in µΩ·cm": 73.1, "the same from each cell alone, µΩ·cm": [75.9, 69.1, 74.4], "the same from η of 0.2 to 0.6 eV, µΩ·cm": 76.5, "the same for the perfect crystal, which should give zero, µΩ·cm": 0.9, "states at the Fermi level, per eV and atom": 0.31, "the perfect crystal's states there": 0.31}, "LDA": {"the residual resistivity, in µΩ·cm": 70.8, "the same from each cell alone, µΩ·cm": [72.0, 67.4, 73.1], "the same from η of 0.2 to 0.6 eV, µΩ·cm": 74.2, "the same for the perfect crystal, which should give zero, µΩ·cm": 0.8, "states at the Fermi level, per eV and atom": 0.31, "the perfect crystal's states there": 0.31}}, "the methods' range, as % of their mean": 20, "the resistivity over the number of defects for each 100 of all the sites, µΩ·cm": {"r²SCAN": 15, "PBEsol": 13, "LDA": 12}, "each element's rough share of the states at the Fermi level within the atoms' spheres, in r²SCAN, %": {"Ni": 58, "Si": 42}, "the relaxed cells, in PBEsol": {"density, g/cm³": 4.46, "the perfect crystal's density, g/cm³": 4.87, "swelling over the perfect crystal with as many sites, % by volume (unsure by 0.5 points or more)": 4.1, "the largest principal strain of any cell against the perfect crystal, at equal volumes, % (unsure by up to 2 points)": 4.1, "rms move of the atoms from their sites, Å": 0.15, "shortest and typical distance from an atom of the first element to the nearest of the second, Å": {"Ni–Ni": [3.69, 3.75], "Ni–Si": [2.28, 2.32], "Si–Si": [2.39, 2.53]}}, "the first cell": {"vectors, Å": [[5.704, -8.349, 8.165], [-10.801, -7.955, -2.73], [8.397, -8.383, -10.811]], "atoms, Å": [["Si", 1.69, -14.89, -9.47], ["Si", 4.4, -12.28, -6.73], ["Si", 4.32, -12.31, -9.34], ["Si", 7.3, -9.83, -6.72], ["Si", 5.72, -11.03, -10.82], ["Si", 7.3, -9.85, -9.34], ["Si", -0.87, -15.12, -9.49], ["Si", 1.96, -18.06, -6.71], ["Si", 4.44, -15.14, -4.08], ["Si", 3.16, -16.45, -8.11], ["Si", 4.5, -15.01, -6.66], ["Si", 7.17, -12.48, -4.08], ["Si", 7.21, -12.44, -6.65], ["Si", -0.81, -17.94, -6.84], ["Si", -0.75, -17.87, -9.42], ["Si", 1.69, -14.86, -6.86], ["Si", 4.53, -17.89, -4.01], ["Si", 7.12, -15.17, -1.34], ["Si", 7.13, -15.17, -4.06], ["Si", 9.94, -12.6, -1.31], ["Si", 10.01, -12.65, -4.0], ["Si", 1.9, -17.99, -3.98], ["Si", 7.21, -17.9, -1.26], ["Si", 4.11, -6.93, -6.85], ["Si", 9.82, -15.24, -1.32], ["Si", 1.8, -20.46, -1.37], ["Si", 1.76, -20.55, -3.98], ["Si", 4.49, -17.85, -1.32], ["Si", -2.37, -13.66, -10.84], ["Si", -1.14, -12.14, -9.4], ["Si", 1.52, -9.57, -6.76], ["Si", -0.92, -15.02, -6.77], ["Si", 1.65, -12.33, -4.08], ["Si", 1.63, -12.26, -6.73], ["Si", 4.24, -9.67, -4.11], ["Si", 4.28, -9.65, -6.64], ["Si", -3.64, -15.19, -6.95], ["Si", 5.69, -8.39, -8.13], ["Si", -3.58, -15.16, -9.36], ["Si", -1.13, -12.18, -6.86], ["Si", 0.55, -16.53, -5.42], ["Si", 1.84, -15.07, -3.99], ["Si", 4.34, -12.46, -1.44], ["Si", 4.41, -12.34, -4.03], ["Si", 7.25, -9.83, -1.46], ["Si", 7.31, -9.84, -4.02], ["Si", -1.01, -15.08, -4.09], ["Si", 1.74, -17.8, -1.29], ["Si", 4.46, -15.17, 1.39], ["Si", 4.49, -15.17, -1.3], ["Si", 7.14, -12.53, 1.4], ["Si", 7.23, -12.54, -1.37], ["Si", -1.03, -17.73, -1.35], ["Si", -0.97, -17.81, -3.96], ["Si", 1.75, -15.15, -1.34], ["Si", 7.16, -15.2, 1.45], ["Si", -6.81, -12.03, -6.8], ["Si", 9.76, -12.46, 1.44], ["Si", 1.69, -17.76, 1.37], ["Si", -5.25, -13.59, -8.12], ["Si", -4.05, -12.01, -6.75], ["Si", -1.16, -9.48, -4.16], ["Si", -1.21, -9.52, -6.72], ["Si", 1.44, -6.83, -4.07], ["Si", -2.56, -13.59, -5.5], ["Si", -0.96, -12.43, -4.02], ["Si", 1.55, -9.52, -1.43], ["Si", 1.53, -9.6, -4.02], ["Si", 4.05, -6.85, -1.33], ["Si", 4.04, -6.84, -3.94], ["Si", -4.12, -12.15, -4.19], ["Si", -1.01, -15.08, -1.34], ["Si", 1.78, -12.47, 1.44], ["Si", 1.76, -12.51, -1.36], ["Si", 4.2, -9.57, 1.4], ["Si", 4.13, -9.59, -1.22], ["Si", -3.81, -14.96, -1.38], ["Si", 5.62, -8.33, -2.68], ["Si", -3.81, -14.96, -3.94], ["Si", -1.0, -12.4, -1.45], ["Si", 1.72, -15.12, 1.4], ["Si", 4.39, -12.38, 4.09], ["Si", 4.35, -12.45, 1.51], ["Si", 7.02, -9.69, 4.08], ["Si", 5.7, -11.07, 0.01], ["Si", 7.05, -9.66, 1.46], ["Si", -1.03, -15.04, 1.32], ["Si", 1.36, -4.09, -4.03], ["Si", -6.76, -9.34, -4.09], ["Si", -1.07, -17.7, 1.37], ["Si", -4.0, -6.73, -4.1], ["Si", -4.09, -9.38, -4.1], ["Si", -1.2, -6.73, -1.44], ["Si", -1.28, -6.8, -4.05], ["Si", 1.4, -4.08, -1.33], ["Si", -3.85, -12.33, -1.33], ["Si", -1.1, -9.51, 1.4], ["Si", -2.55, -10.94, -2.83], ["Si", -1.16, -9.53, -1.28], ["Si", 1.49, -6.83, 1.41], ["Si", 1.43, -6.85, -1.3], ["Si", -6.57, -12.16, -1.39], ["Si", -6.69, -12.13, -4.04], ["Si", -3.97, -9.4, -1.46], ["Si", -1.06, -12.41, 1.43], ["Si", 1.57, -9.57, 4.11], ["Si", 0.38, -11.04, 0.06], ["Si", 1.58, -9.54, 1.57], ["Si", 4.28, -6.94, 4.08], ["Si", 4.23, -6.94, 1.41], ["Si", -3.77, -12.29, 1.31], ["Si", -1.03, -15.03, 4.08], ["Si", -4.1, -3.94, -1.51], ["Si", 1.63, -12.34, 4.12], ["Si", 4.41, -9.62, 6.73], ["Si", 4.33, -9.66, 4.16], ["Si", -3.73, -14.98, 4.05], ["Si", -3.76, -14.97, 1.36], ["Si", -1.03, -12.34, 4.05], ["Si", -9.36, -9.39, -4.06], ["Si", -6.68, -6.63, -1.38], ["Si", -6.58, -9.46, -1.34], ["Si", 4.37, -14.82, -9.48], ["Si", -4.1, -6.58, -1.4], ["Si", -1.13, -4.09, 1.41], ["Si", -1.22, -4.14, -1.35], ["Si", -9.26, -9.39, -1.35], ["Si", -3.8, -9.65, 1.43], ["Si", 7.16, -15.15, -6.72], ["Si", -2.65, -7.98, 0.07], ["Si", -1.17, -6.71, 1.53], ["Si", 9.98, -12.6, -6.72], ["Si", 1.54, -4.2, 1.41], ["Si", 1.86, -17.94, -9.53], ["Si", -3.74, -12.32, 4.1], ["Si", 7.18, -17.89, -4.1], ["Si", -1.16, -9.54, 4.11], ["Si", 9.91, -15.25, -4.04], ["Si", 1.57, -6.86, 4.15], ["Si", 1.92, -20.68, -6.73], ["Si", -6.46, -12.25, 1.35], ["Si", 4.6, -18.05, -6.75], ["Si", 7.29, -20.61, -4.01], ["Si", 4.11, -9.54, -9.59], ["Si", 9.86, -17.9, -4.02], ["Si", 12.79, -15.42, -1.43], ["Si", 12.76, -15.38, -3.98], ["Si", 4.71, -20.64, -4.09], ["Si", -0.87, -15.16, -12.17], ["Si", 1.6, -12.2, -9.5], ["Ni", 0.55, -16.48, -10.77], ["Ni", 2.98, -13.55, -10.85], ["Ni", 0.6, -19.3, -8.11], ["Ni", 5.79, -13.66, -8.03], ["Ni", 8.67, -11.21, -8.02], ["Ni", 3.27, -19.37, -5.34], ["Ni", 5.78, -16.54, -5.44], ["Ni", 8.56, -13.87, -5.37], ["Ni", 5.9, -19.21, -2.66], ["Ni", 8.43, -16.51, -2.72], ["Ni", 11.33, -14.03, -2.61], ["Ni", -2.09, -16.5, -8.1], ["Ni", 0.25, -13.54, -8.16], ["Ni", 2.95, -10.91, -8.08], ["Ni", 3.05, -13.66, -5.41], ["Ni", 5.79, -10.97, -5.36], ["Ni", 0.36, -19.14, -2.63], ["Ni", 3.14, -16.51, -2.67], ["Ni", 5.77, -13.78, -2.73], ["Ni", 8.66, -11.26, -2.72], ["Ni", 5.85, -16.55, 0.07], ["Ni", 8.51, -13.87, 0.05], ["Ni", -2.6, -10.8, -8.09], ["Ni", 0.2, -10.96, -5.39], ["Ni", 2.85, -8.23, -5.38], ["Ni", -2.41, -16.36, -2.72], ["Ni", 0.4, -13.81, -2.72], ["Ni", 2.93, -10.98, -2.69], ["Ni", 0.34, -16.43, 0.01], ["Ni", 3.12, -13.83, 0.03], ["Ni", 5.78, -13.83, 2.77], ["Ni", 8.36, -11.06, 2.74], ["Ni", -5.46, -10.7, -5.44], ["Ni", -2.63, -8.14, -5.41], ["Ni", -5.26, -13.58, -2.75], ["Ni", 0.12, -8.19, -2.72], ["Ni", 2.7, -5.43, -2.67], ["Ni", -2.39, -13.65, -0.05], ["Ni", 2.75, -8.21, 0.07], ["Ni", -2.4, -16.33, 2.69], ["Ni", 0.34, -13.75, 2.73], ["Ni", 2.98, -10.98, 2.81], ["Ni", 5.63, -8.3, 2.74], ["Ni", 5.75, -11.06, 5.46], ["Ni", -7.98, -10.76, -2.69], ["Ni", -5.38, -8.02, -2.72], ["Ni", -2.65, -5.39, -2.74], ["Ni", -5.12, -10.88, -0.04], ["Ni", 0.13, -5.49, 0.04], ["Ni", -5.11, -13.61, 2.71], ["Ni", -2.39, -10.99, 2.7], ["Ni", 0.16, -8.14, 2.81], ["Ni", 2.93, -5.55, 2.74], ["Ni", -2.35, -13.67, 5.42], ["Ni", 0.19, -10.91, 5.41], ["Ni", 2.94, -8.25, 5.49], ["Ni", -10.69, -8.04, -2.72]]}, "notes_on_the_results": {"doubts": ["A cell changed its shape by 4%, which a film's surroundings might not allow."]}, "run_times": ["relaxations with the learned potential PET-MAD, and not DFT, 4 runs (207 atoms): 50 to 112 s each on 4 vCPUs (AMD EPYC).", "PBEsol test for moments, in VASP, 4 runs (207 atoms): 1,177 to 1,729 s each on 32 vCPUs (AMD EPYC, Intel Xeon).", "PBEsol relaxation, in VASP, 8 runs (207 atoms): 783 to 4,920 s each on 32 vCPUs (AMD EPYC, Intel Xeon).", "r²SCAN single point with optical matrix elements, in VASP, 6 runs (207 atoms): 1,593 to 3,221 s each on 32 vCPUs (AMD EPYC).", "PBEsol single point with optical matrix elements, in VASP, 6 runs (207 atoms): 1,029 to 2,363 s each on 32 vCPUs (AMD EPYC, Intel Xeon).", "LDA single point with optical matrix elements, in VASP, 6 runs (207 atoms): 1,069 to 2,445 s each on 32 vCPUs (AMD EPYC, Intel Xeon)."]}